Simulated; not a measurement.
{"formula": "K3B6O10Cl", "space_group": "R3m", "property": "spontaneous polarisation and its reversal", "method": {"name": "r²SCAN, by the Berry phase along a path from a relaxed non-polar structure, at 0 K", "program": "The DFT code, with our own scripts for that structure, the path, the branch and the barrier", "known_error": "No measurement tests this route's polarisation, but those of 22 ferroelectric phases were typically 28% from the measured ones in our tests."}, "notes": ["The polarisation by this route is the change from the reference, a non-polar structure halfway to the reversed crystal, on the one branch that the Berry phase follows over 7 points of a path from there to the crystal, which are interpolated and not relaxed. It is the charge that this route carries, and one that moves other atoms, or turns whole molecules, can give another size or the opposite sign.", "The reference was relaxed with its symmetry held, and is given with its own axes, origin and order of sites.", "The reference is the top of the path. Another route could be easier.", "The ideal field comes from the path's steepest slope of the energy against the polarisation, with the whole crystal turning over at once. Real crystals switch at far lower fields, by moving the walls between domains, if they don't break down first.", "Of two far references that were found, DFT was given only the one that a learned potential, PET-OMat, chose after relaxing each itself. No value here is the potential's.", "References were sought only in the crystal's primitive cell. An antipolar order that needs a larger cell wasn't tried, and could lie far lower, even below the crystal.", "The remaining notes are on the crystal's structure and ground state.", "The gap in r²SCAN is typically 20 to 30% too narrow, by our tests."], "caution": "Some of these results are doubtful; see the notes after them.", "structure": {"cell": {"a": 10.073, "c": 8.86}, "sites": [["K", "9b", 0.1538, 0.8462, 0], ["B", "9b", 0.1506, 0.8494, 0.5538], ["B", "9b", 0.246, 0.754, 0.3354], ["O", "3a", 0, 0, 0.6601], ["O", "9b", 0.2228, 0.7772, 0.4925], ["O", "18c", 0.0994, 0.4319, 0.257], ["Cl", "3a", 0, 0, 0.2098]], "relaxed_in": "r²SCAN", "starting_structure": "a measured one from the Crystallography Open Database"}, "values": {"spontaneous_polarisation_μC_per_cm2": null, "switching_barrier_upper_bound_meV_per_atom": 483, "polar_well_depth_upper_bound_meV_per_atom": null, "ideal_switching_field_upper_bound_MV_per_cm": 738, "polarisation_by_this_route_μC_per_cm2": 16.3, "its_components_along_the_axes_μC_per_cm2": {"c": 16.3}, "quanta_between_branches_μC_per_cm2": {"c": 54.7}, "shifts_along_the_polarisation_Å": {"K": 0.14, "B1": 0.22, "B2": 0.05, "O1": 0.08, "O2": 0.33, "O3": -0.18, "Cl": 0.52}, "reference_band_gap_eV": 4.13, "reference_energy_above_the_crystal_meV_per_atom": 483, "reference_structure": {"space_group": "C2/m", "cell": {"a": 8.662, "b": 9.461, "c": 7.091, "beta": 108.34}, "sites": [["K", "2a", 0, 0, 0], ["K", "4f", 0.25, 0.25, 0.5], ["B", "4e", 0.25, 0.25, 0], ["B", "4g", 0, 0.3601, 0], ["B", "4i", 0.4015, 0, 0.3017], ["O", "2b", 0, 0.5, 0], ["O", "2d", 0, 0.5, 0.5], ["O", "8j", 0.1382, 0.277, 0.0925], ["O", "8j", 0.1403, 0.371, 0.7858], ["Cl", "2c", 0, 0, 0.5]]}}, "ground_state": {"method": "r²SCAN", "program": "dft", "energy_above_hull_meV_per_atom": 0, "magnetic_order": "none"}, "notes_on_the_results": {"notes": ["The polarisation is given as this route's and not as the crystal's, since the route breaks covalent bonds of B and O, and so doesn't show that a field could reverse the crystal.", "The shifts of the crystal's sites run from the reference to the crystal, and are measured from the mean of the O atoms. The largest shift in any direction is 0.84 Å, of O.", "The path has a gap at every point that was calculated.", "The reference lies so high that it says little of how firmly the crystal is polar, and no depth is given for the polar well.", "The search went on to far references, which take a large shear, or a shift of over 1.2 Å for some atom or 0.56 Å as a root mean square. Their paths' values are printed only for comparison, since a real crystal may well not switch by so long a route.", "A far one, in space group R32, lies 275 meV per atom above the crystal. Its unrelaxed path's barrier is 275 meV per atom, and it carries 29.3 μC/cm²."]}, "run_times": {"this_property": ["r²SCAN relaxation, 4 runs (20 atoms): from 4 s (45 k-points, 2 steps) to 25 s (54 k-points, 11 steps) on 16 vCPUs, summing to 50 s.", "r²SCAN single point (20 atoms, 144 k-points): 11 s on 16 vCPUs (Intel Xeon).", "r²SCAN single point (20 atoms, 128 k-points): 23 s on 4 vCPUs (Intel Xeon).", "r²SCAN single point with band energies, 3 runs (20 atoms): from 8 s (45 k-points, bands at 27 k-points) to 13 s (45 k-points, bands at 106 k-points) on 16 vCPUs (Intel Xeon), summing to 31 s.", "r²SCAN single point with band energies, 2 runs (20 atoms): 10 s (45 k-points, bands at 15 k-points) and 11 s (54 k-points, bands at 10 k-points) on 4 vCPUs (AMD EPYC).", "r²SCAN single point with Berry-phase polarisation, 16 runs (20 atoms, 4×4×4 k-mesh): 9 to 21 s each on 4 vCPUs, summing to 4.2 min.", "The learned potential PET-OMat, screening of polarisation-switching paths (20 atoms, 2 paths): 16 s on 4 vCPUs (AMD EPYC).", "Together these used 45 vCPU-minutes."]}}